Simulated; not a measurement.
{"fragment": "CHC", "formula": "C2H", "covered_by": "O*, 8 in the cell, or 7.9 a nm²", "face": "Rh(111)", "about": "Part of a network of reactions for the thermal atomic layer deposition of Rh on itself. The slab was cut from the crystal at rev-vdW-DF2's lattice (a = 3.811 Å), and is 6.6 Å thick, with its lowest 50% of atoms held. In rev-vdW-DF2's tests of this slab with Cl, CO and an adatom, a finer k-mesh than the energies' moved an energy of adsorption by up to 0.01 eV (0.6%), a wider cell (where the site was the same) by 0.04 eV (2.1%), and more held layers by 0.06 eV (3.0%), where the percentages are of those energies' mean size. The clean slab has no moment in rev-vdW-DF2, but r²SCAN+rVV10 has a magnetic state that is 3 meV an atom lower, which isn't used.", "method": "Plane-wave PAW DFT in our DFT code. rev-vdW-DF2 made the structures and vibrations, from starts that learned potentials proposed, and r²SCAN+rVV10, optB88-vdW and RPBE are single points on those structures. optB88-vdW is close kin to rev-vdW-DF2, so their agreement shows little. RPBE has no dispersion, so it binds large fragments too weakly, to the slab and to each other. A star marks what is adsorbed. Energies are electronic, with no zero-point energy unless they say so. PET-MAD ran with D3 dispersion. The slab is Rh64, with its lowest 32 atoms held, in a cell of 1.01 nm² by 22.5 Å, with a dipole correction. Its k-mesh is 2×2 shifted for structures and 3×3 shifted for energies, which are extrapolated from a Gaussian smearing of 0.2 eV. Each energy had a search for lower electronic states. rev-vdW-DF2's also tested for a magnet, and the other methods have spin only where it found one. In a bond or a structure the slab's atoms are marked (s) and the layer's (l), and z is from the slab's highest atom under the layer alone. Atoms count as bonded within 1.22 times the sum of their covalent radii plus 0.1 Å, and hollows of different stacking aren't told apart. Wavenumbers are with the slab held still, so by the reduced mass the stretch of a bond to one of its atoms is too low, by up to about half where that atom is much the lighter. The layer is held still too, so the stretch of a heavy atom's bond to one of its light atoms can be several times too low. The layer's copies are spectators, and whatever the equation names is added to them. Every structure has that same count, which stay whole on the slab but are arranged anew, and its energy is taken against the layer alone, as its own search arranged it, which needn't be the lowest way. What is added can squeeze the spectators into the rest of a small cell, which can cost more than on a wide face at this coverage. Only a metal atom that is added, bare or in a complex, may bond to spectators, and not if one of its ligands is their like. Any other bond to one counts as another species, and so as another step. Whether such a layer would form, or last at a process's temperature, isn't tested here.", "the_layer_alone_in_rev-vdW-DF2": {"copies_by_their_bonds": {"O to 3 Rh": 8}}, "known_errors": ["Against 9 binding energies of H, O and small molecules on Ru, Rh and Ir, derived from measurements, the mean absolute error was 0.33 eV (29% of the mean size) in rev-vdW-DF2, 0.49 (43%) in r²SCAN+rVV10, 0.33 (29%) in optB88-vdW and 0.29 (25%) in RPBE. In rev-vdW-DF2, all of them were too strong. RPBE's error is mostly that of NH₃ and two alkanes, which it binds too weakly or not at all. In rev-vdW-DF2, 7 differences between them of over 0.2 eV (0.61 on average) were 25% off, and 100% had the right sign. So rev-vdW-DF2 missed our pass mark (0.2 eV and 25%, with differences under 50% off and 85% right in sign). Trends between faces are barely tested. No measured case had a halogen, a precursor or a large ligand, or was on Mo or a compound.", "That check is of clean faces. Among spectators only two values were checked, water's binding among O on Ru and CO's barrier to burning among O on Rh (with 0.44 of a layer, against the measured 0.5), and the mean absolute error was 0.18 eV (20% of the mean size) in rev-vdW-DF2, 0.33 (37%) in r²SCAN+rVV10, 0.18 (21%) in optB88-vdW and 0.27 (30%) in RPBE. These are too few for a pass.", "A lower arrangement may exist. A fragment that is no step's reactant has seldom had such a start.", "Of 161 random states and tops on covered faces, a search twice as long from another seed found one lower by over 0.1 eV for 29 (18%), by 1.12 eV at most, and only a higher one for 25. It found one for 1 of the 2 that had none.", "In 14 random cases with no spin in the narrower cells, VASP's r²SCAN+rVV10 gave the saddles' heights over their two ends within 0.008 eV of this program's on average (1.0% of their mean size), and 0.04 eV at worst."], "search": "The learned potential PET-MAD relaxed 56 starts, and then 48 changes to the lowest. Some were set aside, as a spectator rose out of contact with the slab (3 starts). Another learned potential relaxed the lowest again. DFT relaxed 5 of the proposed structures.", "reaction": "2 CH4(g) → CHC* + 3.5 H2(g)", "its_energy_eV": {"covered": {"rev-vdW-DF2": 3.79, "r²SCAN+rVV10": 3.91, "optB88-vdW": 3.9, "RPBE": 4.63, "range": "0.84 eV, 21% of their mean size (0.12 eV without RPBE)", "signs": "agree"}, "clean": {"rev-vdW-DF2": 2.44, "r²SCAN+rVV10": 2.57, "optB88-vdW": 2.57, "RPBE": 3.2}}, "rise_from_the_clean_face_eV": {"rev-vdW-DF2": 1.35, "r²SCAN+rVV10": 1.34, "optB88-vdW": 1.33, "RPBE": 1.42, "range": "0.09 eV, 7% of their mean size (0.02 eV without RPBE)", "signs": "agree"}, "in_rev-vdW-DF2": {"bonded": "C to 3 Rh; C to 2 Rh", "bonded_on_the_clean_face": "C to 3 Rh (×2)", "bonds_to_the_slab_Å": {"C1–Rh(s)": [1.91, 2.12, 2.13], "C2–Rh(s)": [2.18, 2.18]}, "own_bonds_Å": {"C1–C2": 1.34, "C2–H3": 1.09}, "bader_charge_e": -0.35, "bader_charges_e": {"C1": -0.29, "C2": -0.23, "H3": 0.17}, "work_function_eV": {"the_layer_alone": 6.42, "with_it": 6.07}, "wavenumbers_cm-1": "172 236 292 395 490 678 845 1444 3150", "to_the_nearest_spectators_Å": ["C2–O(l) 3.10", "C2–O(l) 3.13", "C1–O(l) 3.88"], "structure_Å": "C1 0.00 0.00 1.25; C2 -1.10 0.65 1.62; H3 -1.64 0.96 2.52; Rh(s) -0.18 1.66 -0.08; Rh(s) 1.19 -0.67 -0.09; Rh(s) -1.54 -0.66 -0.07; O(l) -4.17 0.90 1.22; O(l) -2.76 3.28 1.22; O(l) 1.25 -3.67 1.20"}, "run_times": ["a search for a fragment's layers with the learned potential PET-MAD (84 atoms): 712 s on 16 vCPUs (AMD EPYC).", "anneals by molecular dynamics, and relaxations with a learned potential, and not DFT (72 atoms): 113 s on one shared H100.", "relaxations with a learned potential, and not DFT, 2 runs (72 to 75 atoms): 1 s each on one shared H100.", "rev-vdW-DF2 relaxation of a slab in our DFT code, 10 runs (72 to 75 atoms): 29 to 158 s each on 16 vCPUs (AMD EPYC, Intel Xeon).", "rev-vdW-DF2 single point on a slab in our DFT code, with a search for lower electronic states, 3 runs (72 to 75 atoms): 22 to 224 s each on 16 vCPUs (AMD EPYC).", "a search for a fragment's poses with the learned potential PET-MAD (67 atoms): 129 s on 16 vCPUs (AMD EPYC).", "a search for a fragment's poses among spectators with the learned potential PET-MAD (75 atoms): 264 s on 16 vCPUs (Intel Xeon).", "r²SCAN+rVV10 single point on a slab in our DFT code, with a search for lower electronic states, 2 runs (72 to 75 atoms): 107 to 358 s each on 16 vCPUs (AMD EPYC, Intel Xeon).", "optB88-vdW single point on a slab in our DFT code, with a search for lower electronic states, 2 runs (72 to 75 atoms): 33 to 100 s each on 16 vCPUs (AMD EPYC, Intel Xeon).", "RPBE single point on a slab in our DFT code, with a search for lower electronic states, 2 runs (72 to 75 atoms): 30 to 45 s each on 16 vCPUs (AMD EPYC).", "rev-vdW-DF2 force constants of an adsorbate by finite differences in our DFT code (75 atoms): 824 s on 16 vCPUs (Intel Xeon)."]}